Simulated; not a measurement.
{"formula": "Hf2Ni3Al5", "space_group": "Cmc2_1", "property": "Bader charges", "method": {"name": "r²SCAN, with Bader's analysis of the density", "program": "our DFT code", "known_error": "In our tests on over 100 crystals, our DFT code's and VASP's mean charges of an element differed by 0.01 e in the median, and by about 0.3 e at most, in perchlorates, where our DFT code's match a calculation with all the electrons."}, "notes": ["Sites are numbered by element in the order of the structure's list, and are given only where an element's atoms differ by 0.05 e or more.", "A Bader charge is not an oxidation state: in a salt it's usually smaller, and in an alloy it also counts how the atoms share the space.", "Our own script averages the atoms' charges, and gives any maximum of the density on a bond between two like atoms of a non-metal or metalloid to those atoms.", "Electrons between the atoms, as in an electride, count as an atom's unless the density has a maximum there.", "The values leave out spin–orbit coupling."], "structure": {"cell": {"a": 3.982, "b": 23.62, "c": 6.316}, "sites": [["Hf", "4a", 0, 0.0217, 0], ["Hf", "4a", 0, 0.3271, 0.043], ["Ni", "4a", 0, 0.1084, 0.7481], ["Ni", "4a", 0, 0.2737, 0.5552], ["Ni", "4a", 0, 0.4532, 0.7774], ["Al", "4a", 0, 0.0975, 0.3638], ["Al", "4a", 0, 0.2076, 0.8459], ["Al", "4a", 0, 0.2127, 0.2562], ["Al", "4a", 0, 0.3753, 0.5157], ["Al", "4a", 0, 0.4466, 0.1673]], "relaxed_in": "r²SCAN", "starting_structure": "a calculated one from the Alexandria database"}, "values": {"mean_charges_e": {"Hf": 1.44, "Ni": -3.12, "Al": 1.3}, "charges_of_unlike_sites_e": {"Hf1": 1.52, "Hf2": 1.36, "Ni1": -2.86, "Ni2": -3.48, "Ni3": -3.01, "Al1": 0.99, "Al2": 1.54, "Al3": 1.12, "Al4": 1.48, "Al5": 1.35}, "mean_basin_volumes_Å3": {"Hf": 14.6, "Ni": 24.4, "Al": 9.2}}, "ground_state": {"method": "r²SCAN", "program": "our DFT code", "energy_above_hull_meV_per_atom": 53, "magnetic_order": "none"}, "run_times": {"this_property": ["Our DFT code, r²SCAN single point with Bader charges (20 atoms, 360 k-points): 61 s on 16 vCPUs (AMD EPYC)."]}}